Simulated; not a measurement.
{"formula": "V3CrRh6", "space_group": "P2_1/m", "property": "relaxed structure and formation energy", "method": {"name": "r²SCAN", "program": "dft", "known_error": "On magnetic metals in our tests, it missed measured formation enthalpies by 0.08 eV per atom and volumes by 2% on average. Its competing phases and elements may have used any of our builds. Put on one zero, their energies agreed within 0.13 meV per atom in nine of ten, but about one magnetic run in fifty ended in another state."}, "notes": ["A learned potential took the relaxation's first steps, and DFT finished it. No distortion of lower symmetry was looked for, except any that an order of spins or orbitals brings, so the crystal may be unstable against one.", "The hull is built from a list of measured and predicted phases of these elements, in the same method. Most of those were relaxed by a learned potential and then loosely by DFT, which in a few left the potential's cell as it was.", "In our tests the cohesive energies of 22 transition metals missed by 0.4 eV per atom on average, and a compound carries its elements' errors in proportion.", "The states at the Fermi level are averaged over about 0.1 eV.", "A label such as V1 counts that element's sites, in the structure's order.", "The formation energy is relative to bcc V, antiferromagnetic bcc Cr and fcc Rh.", "Our list of phases has no other structure of this formula, so none was compared.", "r²SCAN puts the magnetic metals Cr, Fe and Co too low in energy beside many of their compounds, so one that has been made can seem unstable, most of all where that element is among its competing phases. In our tests, the formation energies of CoSb, Co₂P, Zr₂Co, HfCo₂, FeGe, FeSi and Cr₃Si lay about 0.1 to 0.2 eV per atom above measured ones, but those of Pt's alloys with Cr or Fe (CrPt₃, FePt, FePt₃ and Fe₃Pt) lay about as far below.", "A non-collinear magnetic order, of which none was calculated, may be lower.", "r²SCAN can give a metal moments that are too large, or that the real one lacks, and can choose the wrong order."], "caution": "Some of these results are doubtful; see the notes after them.", "structure": {"cell": {"a": 7.158, "b": 4.283, "c": 9.372, "beta": 110.04}, "sites": [["V", "2e", 0.0961, 0.25, 0.2269], ["V", "2e", 0.298, 0.25, 0.0295], ["V", "2e", 0.6848, 0.25, 0.6341], ["Cr", "2e", 0.8981, 0.25, 0.4293], ["Rh", "2e", 0.0858, 0.25, 0.7265], ["Rh", "2e", 0.2896, 0.25, 0.5261], ["Rh", "2e", 0.4972, 0.25, 0.3301], ["Rh", "2e", 0.4954, 0.25, 0.831], ["Rh", "2e", 0.7008, 0.25, 0.1317], ["Rh", "2e", 0.8899, 0.25, 0.9289]], "relaxed_in": "r²SCAN", "before_relaxation": {"source": "a calculated one from the Alexandria database", "space_group": "P2_1/m", "cell": {"a": 7.184, "b": 4.306, "c": 9.348, "beta": 109.37}, "sites": [["V", "2e", 0.0828, 0.25, 0.2371], ["V", "2e", 0.299, 0.25, 0.0311], ["V", "2e", 0.6914, 0.25, 0.627], ["Cr", "2e", 0.9086, 0.25, 0.4365], ["Rh", "2e", 0.0876, 0.25, 0.7241], ["Rh", "2e", 0.2874, 0.25, 0.5275], ["Rh", "2e", 0.4944, 0.25, 0.3297], ["Rh", "2e", 0.4973, 0.25, 0.8331], ["Rh", "2e", 0.7027, 0.25, 0.1343], ["Rh", "2e", 0.8921, 0.25, 0.9268]]}}, "values": {"formation_energy_eV_per_atom": -0.357, "energy_above_hull_meV_per_atom": 31, "cohesive_energy_eV_per_atom": 5.37, "band_gap_eV": 0.0, "states_at_fermi_level_per_eV_per_atom": 0.66, "unenhanced_sommerfeld_coefficient_mJ_per_K2_per_mol_of_atoms": 1.56, "density_g_per_cm3": 10.12, "volume_Å3_per_atom": 13.49, "magnetic_order": "antiferromagnetic", "kind_of_order_is_decided_in_this_method": true, "net_moment_μB_per_formula_unit": 0.0, "dimensions_of_bonding": 3, "is_polar": false, "nearest_neighbours_Å": {"V–Rh": 2.59, "Cr–Rh": 2.62, "Rh–Rh": 2.63}, "neighbours": {"V1": "8 Rh at 2.61 to 2.70 Å, 3 V at 2.71 Å and 1 Cr at 2.73 Å [anticuboctahedron]", "V2": "11 Rh at 2.62 to 2.74 Å and 1 V at 2.71 Å [anticuboctahedron]", "V3": "9 Rh at 2.59 to 2.70 Å, 2 V at 2.71 Å and 1 Cr at 2.83 Å [anticuboctahedron]", "Cr": "8 Rh at 2.62 to 2.70 Å, 2 Cr at 2.67 Å and 2 V at 2.73 and 2.83 Å [anticuboctahedron]", "Rh1 and Rh2": "3 Cr at 2.62 to 2.64 Å, 4 V at 2.62 to 2.72 Å and 5 Rh at 2.70 to 2.75 Å [anticuboctahedron]", "Rh3": "5 V (2 at 2.59, 1 at 2.69 and 2 at 2.70 Å), 6 Rh (2 at 2.63, 2 at 2.71 and 2 at 2.73 Å) and 1 Cr at 2.70 Å [anticuboctahedron]", "Rh4": "8 Rh at 2.63 to 2.75 Å and 4 V (1 at 2.64, 2 at 2.68 and 1 at 2.69 Å) [anticuboctahedron]", "Rh5": "4 V (2 at 2.62, 1 at 2.66 and 1 at 2.71 Å), 7 Rh at 2.65 to 2.73 Å and 1 Cr at 2.66 Å [anticuboctahedron]", "Rh6": "7 V at 2.61 to 2.74 Å and 5 Rh (1 at 2.65, 1 at 2.68 and 3 at 2.72 Å) [anticuboctahedron]"}, "lowest_mixture_of_other_formulas": [{"formula": "VRh3", "space_group": "P6_3/mmc", "share_of_atoms": 0.6, "formation_energy_eV_per_atom": -0.424, "structure_is_from": "the Materials Project"}, {"formula": "VRh", "space_group": "Cmmm", "share_of_atoms": 0.3, "formation_energy_eV_per_atom": -0.442, "structure_is_from": "the Materials Project"}, {"formula": "Cr", "share_of_atoms": 0.1}], "energy_above_that_mixture_meV_per_atom": 31}, "notes_on_the_results": {"notes": ["The VRh₃ in the mixture lies 9 meV per atom below a measured form, which is in space group Pm-3m (COD 1523066).", "In its magnetic order, a distortion shifts atoms by up to 0.03 Å, which is averaged out in the structure that is given."]}, "run_times": {"relaxation_and_ground_state": ["The learned potential PET-OMat, first guess at the structure, which DFT may not use (20 atoms): 9 s on 4 vCPUs (Intel Xeon).", "r²SCAN single point (20 atoms, 36 k-points, spin-polarised): 71 s on 4 vCPUs (Intel Xeon).", "r²SCAN single point, 34 runs: from 9 s (20 atoms, 120 k-points, spin-polarised, light settings) to 2.6 min (40 atoms, 180 k-points, spin-polarised) on 16 vCPUs, summing to 32 min.", "r²SCAN relaxation, 3 runs (spin-polarised, 6 steps): from 26 s (20 atoms, 144 k-points) to 2.7 min (40 atoms, 72 k-points) on 16 vCPUs, summing to 4.7 min.", "r²SCAN single point with band energies, 2 runs (40 atoms, 180 k-points, bands at 125 k-points, spin-polarised): 3.6 to 5.8 min each on 16 vCPUs (Intel Xeon).", "Together these used 12 vCPU-hours."]}}